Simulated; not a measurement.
{"formula": "Ti3O", "space_group": "P-31c", "property": "phonon spectrum", "method": {"name": "harmonic phonons by finite displacements in r²SCAN", "program": "The DFT code for the forces and phonopy 4.13 for the interpolation, with our own scripts for the force constants and sums", "known_error": "In our tests on crystals that r²SCAN makes metals without moments, the entropy at 298 K was typically 2% from the measured one and at worst 13% too low (13 crystals), the highest optical frequency at Γ, without any longitudinal shift, typically 4% and at worst 14% (14), and the zone's boundary wasn't tested."}, "notes": ["The force constants are from frozen waves at 4 distinct wavevectors, on a superlattice that is at least 10 Å across.", "The electrons are smeared by 0.15 eV, which weakens any anomaly that comes from the Fermi surface.", "The sums over the modes are given whether or not the crystal survives to each temperature, and leave out anharmonicity, thermal expansion and the electrons' part.", "The k-points can move a metal's low modes far: in our tests a denser mesh raised one by half in one metal, and made a large imaginary one real in another.", "An instability that the Fermi surface causes between the calculated wavevectors could be missed, as could a weak one to a uniform strain.", "The Debye temperature is that of a Debye spectrum with the same mean frequency, and can lie far from the usual one, which rests on the sound waves.", "The dispersion's lines are in the reciprocal axes of the conventional cell, and run from Γ up to the wave that doubles the primitive cell. A point with * is interpolated, which is least sure for the lowest branches, and can make a real mode imaginary.", "The remaining notes are on the crystal's structure and ground state.", "A real form can lie above another if it is made at high pressure or temperature. DFT can also misrank two forms, as r²SCAN puts rutile above anatase, and hcp Co above bcc."], "caution": "The crystal's structure or ground state is in some doubt; see the notes after the results.", "values": {"has_imaginary_modes": false, "highest_frequency_cm-1": 495, "optical_frequencies_at_gamma_cm-1": [129, 129, 151, 151, 153, 153, 208, 208, 212, 212, 217, 217, 219, 219, 236, 258, 268, 268, 268, 276, 279, 282, 282, 294, 294, 295, 295, 306, 313, 319, 327, 369, 377, 454, 454, 457, 457, 459, 460, 469, 469, 469, 469, 486, 495], "frequencies_at_zone_boundary_cm-1": {"A": [79, 79, 79, 79, 140, 140, 158, 158, 158, 158, 211, 211, 211, 211, 222, 222, 222, 222, 269, 269, 275, 275, 275, 275, 289, 289, 291, 291, 291, 291, 303, 303, 327, 327, 372, 372, 456, 456, 456, 456, 461, 461, 469, 469, 469, 469, 492, 492], "M": [123, 139, 146, 150, 177, 179, 182, 188, 192, 194, 206, 207, 214, 216, 222, 227, 232, 239, 243, 250, 256, 262, 263, 264, 271, 276, 278, 278, 302, 303, 304, 308, 309, 313, 348, 355, 445, 448, 452, 454, 455, 456, 463, 464, 473, 477, 481, 482], "L": [127, 127, 150, 150, 170, 170, 185, 185, 201, 201, 210, 210, 211, 211, 225, 225, 243, 243, 248, 248, 259, 259, 261, 261, 266, 266, 286, 286, 295, 295, 304, 304, 313, 313, 349, 349, 446, 446, 454, 454, 455, 455, 463, 463, 475, 475, 481, 481]}, "dispersion_cm-1": {"(ζ, 0, 0)": {"ζ = 0": [0, 0, 0, 129, 129, 151, 151, 153, 153, 208, 208, 212, 212, 217, 217, 219, 219, 236, 258, 268, 268, 268, 276, 279, 282, 282, 294, 294, 295, 295, 306, 313, 319, 327, 369, 377, 454, 454, 457, 457, 459, 460, 469, 469, 469, 469, 486, 495], "ζ = 1/4*": [68, 84, 120, 139, 162, 164, 166, 183, 183, 198, 198, 203, 210, 216, 216, 224, 229, 234, 245, 254, 257, 265, 270, 274, 275, 280, 285, 288, 290, 303, 315, 317, 319, 321, 359, 363, 447, 450, 452, 456, 459, 461, 466, 467, 469, 472, 485, 489], "ζ = 1/2": [123, 139, 146, 150, 177, 179, 182, 188, 192, 194, 206, 207, 214, 216, 222, 227, 232, 239, 243, 250, 256, 262, 263, 264, 271, 276, 278, 278, 302, 303, 304, 308, 309, 313, 348, 355, 445, 448, 452, 454, 455, 456, 463, 464, 473, 477, 481, 482]}, "(ζ, ζ, 0)": {"ζ = 0": [0, 0, 0, 129, 129, 151, 151, 153, 153, 208, 208, 212, 212, 217, 217, 219, 219, 236, 258, 268, 268, 268, 276, 279, 282, 282, 294, 294, 295, 295, 306, 313, 319, 327, 369, 377, 454, 454, 457, 457, 459, 460, 469, 469, 469, 469, 486, 495], "ζ = 1/3*": [128, 147, 147, 166, 179, 182, 182, 185, 185, 208, 208, 209, 211, 224, 224, 233, 233, 234, 248, 248, 250, 254, 257, 257, 269, 269, 289, 289, 292, 303, 303, 304, 325, 331, 331, 339, 448, 448, 452, 452, 452, 453, 466, 466, 470, 476, 481, 481], "ζ = 1/2": [123, 139, 146, 150, 177, 179, 182, 188, 192, 194, 206, 207, 214, 216, 222, 227, 232, 239, 243, 250, 256, 262, 263, 264, 271, 276, 278, 278, 302, 303, 304, 308, 309, 313, 348, 355, 445, 448, 452, 454, 455, 456, 463, 464, 473, 477, 481, 482]}, "(0, 0, ζ)": {"ζ = 0": [0, 0, 0, 129, 129, 151, 151, 153, 153, 208, 208, 212, 212, 217, 217, 219, 219, 236, 258, 268, 268, 268, 276, 279, 282, 282, 294, 294, 295, 295, 306, 313, 319, 327, 369, 377, 454, 454, 457, 457, 459, 460, 469, 469, 469, 469, 486, 495], "ζ = 1/4*": [41, 41, 72, 111, 111, 153, 153, 159, 159, 200, 208, 208, 213, 213, 218, 218, 221, 221, 264, 269, 269, 273, 280, 280, 282, 284, 292, 292, 293, 293, 303, 309, 322, 328, 370, 376, 455, 455, 457, 457, 460, 461, 469, 469, 469, 469, 488, 494], "ζ = 1/2": [79, 79, 79, 79, 140, 140, 158, 158, 158, 158, 211, 211, 211, 211, 222, 222, 222, 222, 269, 269, 275, 275, 275, 275, 289, 289, 291, 291, 291, 291, 303, 303, 327, 327, 372, 372, 456, 456, 456, 456, 461, 461, 469, 469, 469, 469, 492, 492]}}, "density_of_states": {"bin_width_cm-1": 25, "percent_of_modes": [0, 0, 0, 1, 2, 4, 5, 8, 12, 9, 11, 10, 9, 2, 3, 0, 0, 3, 17, 5]}, "mean_frequency_cm-1": 294, "mean_frequency_by_element_cm-1": {"Ti": 247, "O": 435}, "debye_temperature_of_the_mean_frequency_K": 564, "widest_gap_cm-1": 68, "branch_groups": [{"branches": 36, "range_cm-1": [0, 377], "kinetic_energy_percent": {"Ti": 96}}, {"branches": 12, "range_cm-1": [445, 495], "kinetic_energy_percent": {"O": 88, "Ti": 12}}], "zero_point_energy_meV_per_atom": 54.7, "vibrational_free_energy_meV_per_atom": {"50 K": 55, "100 K": 54, "200 K": 45, "298 K": 28, "600 K": -63, "1000 K": -241}, "vibrational_entropy_J_per_K_mol_atoms": {"50 K": 0.6, "100 K": 3.8, "200 K": 12.8, "298 K": 20.4, "600 K": 36.3, "1000 K": 48.6}, "isochoric_heat_capacity_J_per_K_mol_atoms": {"50 K": 1.8, "100 K": 8.4, "200 K": 17.3, "298 K": 20.9, "600 K": 23.8, "1000 K": 24.5}, "isochoric_specific_heat_at_298_K_J_per_g_K": 0.523, "mean_on_site_force_constant_N_per_m": {"Ti": 189, "O": 184}, "rms_displacement_along_one_axis_at_298_K_Å": {"Ti": 0.064, "O": 0.067}, "rms_displacement_along_one_axis_at_0_K_Å": {"Ti": 0.04, "O": 0.052}, "rms_displacement_by_axis_at_298_K_Å": {"Ti": {"c": 0.061, "perpendicular to c": 0.065}, "O": {"c": 0.064, "perpendicular to c": 0.069}}}, "structure": {"cell": {"a": 5.133, "c": 9.467}, "sites": [["Ti", "12i", -0.0066, 0.3273, 0.6174], ["O", "2a", 0, 0, 0.25], ["O", "2c", "1/3", "2/3", 0.25]], "relaxed_in": "r²SCAN", "starting_structure": "a measured one from the Crystallography Open Database"}, "ground_state": {"method": "r²SCAN", "program": "dft", "energy_above_hull_meV_per_atom": 6, "magnetic_order": "none"}, "notes_on_the_results": {"notes": ["The zone's boundary is listed only where a wave doubles the cell. The softest mode there has 91% of its kinetic energy on Ti, and moves the atoms mostly perpendicular to c.", "The remaining notes are on the crystal's structure and ground state.", "The crystal lies 6 meV per atom above another structure of this formula, one from our own calculations in space group Cmmm."]}, "run_times": {"this_property": ["r²SCAN single point, 40 runs: from 21 s (16 atoms, 216 k-points) to 87 s (32 atoms, 108 k-points) on 16 vCPUs (AMD EPYC), summing to 39 min.", "phonopy, phonon spectrum and thermal properties from given force constants (16 atoms): 2 s on 4 vCPUs (Intel Xeon).", "phonopy, phonon density of states from given force constants (16 atoms): 1 s on 4 vCPUs (Intel Xeon).", "phonopy, phonon dispersion from given force constants (16 atoms): 1 s on 4 vCPUs (Intel Xeon).", "Together these used 10 vCPU-hours."]}}